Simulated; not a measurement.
{"formula": "HgInAsSe", "space_group": "R3m", "property": "point defect", "of": {"defect": "As on Se's site"}, "method": {"name": "HSE06 supercell at one k-point, with the atoms held where r²SCAN+rVV10 left them after a search in PBEsol, and corrected for its size", "program": "VASP 6.6.1, with our DFT code for the band gap and the permittivities, and pydefect 0.10.1 for the correction", "known_error": "This sort of defect wasn't checked systematically, but donors' levels deeper than 0.1 eV were 0.3 eV from measured ones on average, and anion vacancies' 0.5 eV; those tests had no host whose gap r²SCAN closes."}, "notes": ["Charges from +1 to −1 were calculated, in a supercell of 48 atoms whose images lie 11.4 Å apart. There, at one mean-value k-point, away from Γ, VASP relaxed ten defect structures with PBEsol, and then, with r²SCAN+rVV10, the best at each charge that the defect held. A relaxation stops, often at its first step in the second functional, once it is predicted to gain under 4 meV more in the first or 8 meV in the second, and that gain is counted. One that runs out of steps may have up to 50 meV left. The size correction (after Kumagai and Oba) uses a static permittivity of 16.0 to 18.5 by axis, from our DFT code's perturbation theory with r²SCAN. That functional gives this crystal next to no gap, so the permittivity is a rough one, from a coarse k-mesh that avoids the points of high symmetry."], "caution": "Some of these results are doubtful; see the notes after them.", "structure": {"cell": {"a": 4.311, "c": 21.274}, "sites": [["Hg", "3a", 0, 0, 0], ["In", "3a", 0, 0, 0.4926], ["As", "3a", 0, 0, 0.1207], ["Se", "3a", 0, 0, 0.6159]], "relaxed_in": "r²SCAN+rVV10", "starting_structure": "a calculated one, made by putting other elements into a structure from the Materials Project or the Crystallography Open Database and relaxing it with the learned potential PET-OMat"}, "values": {"host_band_gap_eV": 0.2, "stable_charges": [1, 0, -1], "transition_levels": [{"charges": "+1/0", "above_valence_band_eV": 0.0, "below_conduction_band_eV": 0.2}, {"charges": "0/-1", "above_valence_band_eV": 0.02, "below_conduction_band_eV": 0.18, "kind": "shallow acceptor"}]}, "ground_state": {"method": "r²SCAN+rVV10", "program": "our DFT code", "energy_above_hull_meV_per_atom": 24, "magnetic_order": "none"}, "notes_on_the_results": {"notes": ["VASP then ran HSE06 on three of the defect's structures and on the perfect cell, with the atoms held. Those are the states that were stable in r²SCAN or might become so, and the hybrid hasn't tested any other charge. The valence-band top is the perfect cell's highest level, moved by r²SCAN's step from its k-point to the true top, and the gap of 0.2 eV is HSE06's by our DFT code. Spin–orbit coupling is left out, and may narrow that gap by up to a few tenths of an eV.", "As the Fermi level rises through the gap, the defect's charge goes from +1 to 0, then −1. (+1/0) lies 0.00 eV above the valence-band top and 0.20 eV below the conduction-band bottom. (0/−1) is shallow: no deeper state of its hole was found, and a hydrogen-like model with a calculated band mass of 0.55 free-electron masses binds it by roughly 0.024 eV.", "Counting from the valence-band top, the study from r²SCAN+rVV10's energies, in the same gap, has (0/−1) shallow, about 0.024 eV from the valence-band top by a hydrogen-like model.", "At a charge of −1, it has 3 Hg at 2.55 Å and 1 In at 2.57 Å, where Se had 1 In at 2.62 Å and 3 Hg at 2.71 Å. At a charge of +1, it has 1 Se at 2.50 Å, 2 Hg at 2.58 to 2.77 Å and 1 In at 2.65 Å, where Se had 1 In at 2.62 Å and 3 Hg at 2.71 Å (of which 1 Hg is now 3.85 Å away), and lies 0.8 Å off the site, and one Se atom has moved 1.0 Å towards the defect's site.", "In HSE06 some of the charge is in a band at a charge of 0, so that state is left out.", "These further numbers aren't settled. A state at a charge of 0 isn't counted, since some of the charge is in a band. If it is counted, then by HSE06's own states, at +1, 0 and −1, (0/−1) lies 0.05 eV below the conduction-band bottom. The energy of so spread a hole depends on the cell. At its one k-point, the perfect crystal's highest filled level lies 0.18 eV below the valence-band top, and the hole gains up to 0.10 eV by exchange with itself.", "With so narrow a gap in r²SCAN the bands are far from parabolic, so the band mass is rough, and so is a shallow level's depth. Only the nearest neighbours are listed, so longer bonds may be left out.", "A shallow level's depth isn't the hybrid's own, since the model takes its mass and permittivity from the study in r²SCAN. The level (+1/0) lies so near the valence-band top that the charge +1 may not be stable.", "In r²SCAN+rVV10 the crystal's bands meet or nearly do, so its step to the valence-band top is rough.", "The remaining notes are on the crystal's structure and ground state.", "The ground state's bands, in r²SCAN+rVV10, touch or overlap only slightly, and that functional can close a real gap."]}, "run_times": {"this_property": ["Our DFT code, r²SCAN single point, 2 runs (4 atoms): 4 s (108 k-points) and 31 s (2,048 k-points) on 4 vCPUs (AMD EPYC).", "Our DFT code, r²SCAN single point with band energies, 2 runs (4 atoms, 500 k-points): 13 s (bands at 3 k-points) and 22 s (bands at 213 k-points) on 4 vCPUs (AMD EPYC).", "Our DFT code, r²SCAN single point with band energies (4 atoms, 500 k-points, bands at 663 k-points): 14 s on 16 vCPUs (AMD EPYC).", "Our DFT code, HSE06 single point (4 atoms, 196 k-points): 37 s on 16 vCPUs (AMD EPYC).", "Our DFT code, HSE06 single point with band energies, 2 runs (4 atoms, 196 k-points, bands at 3 k-points): 47 to 57 s each on 16 vCPUs (AMD EPYC).", "Our DFT code, r²SCAN single point with band energies (4 atoms, 196 k-points, bands at 4 k-points): 4 s on 4 vCPUs (AMD EPYC).", "Our DFT code, r²SCAN DFPT permittivity and Born charges with their ground state (4 atoms, 64 k-points): 82 s on 4 vCPUs (AMD EPYC).", "Our DFT code, r²SCAN DFPT Γ-point phonons with their ground state (4 atoms, 64 k-points): 3.2 min on 4 vCPUs (AMD EPYC).", "pydefect, finite-size charge corrections, 11 runs: 2 to 3 s each on 4 vCPUs (AMD EPYC), summing to 28 s.", "Its runs, timed or not, include those on the perfect crystal, and the semilocal search for the defect's structures."]}}